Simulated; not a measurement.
{"formula": "LaAs2", "space_group": "P2_1/c", "property": "band gap", "method": {"name": "HSE06, without phonons or spin–orbit coupling, but for the values that name the coupling", "program": "dft"}, "notes": ["HSE06's band edges were sought on its k-mesh, at points where the ground state's bands lie at or near their edges, and where its own levels pointed to a narrower gap. So a place that symmetry doesn't fix is usually taken from those bands, and is only rough.", "Coordinates of k are in the reciprocal axes of the conventional cell."], "values": {"band_gap_eV": 0.4, "gap_type": "indirect", "valence_top_at": "zone-boundary point k = (0.5, 0, 0)", "conduction_bottom_at": "zone-boundary point k = (0, 0.5, 0.5)", "least_direct_gap_eV": 1.21, "least_direct_gap_at": "near k = (0.45, 0, −0.81)", "band_gap_with_spin_orbit_eV": 0.37}, "structure": {"cell": {"a": 4.238, "b": 6.937, "c": 10.686, "beta": 106.6}, "sites": [["La", "4e", 0.0877, 0.1847, 0.3609], ["As", "4e", 0.2838, 0.6228, 0.4506], ["As", "4e", 0.4646, 0.15, 0.6703]], "relaxed_in": "r²SCAN+rVV10", "starting_structure": "a calculated one from the Materials Project"}, "ground_state": {"method": "r²SCAN+rVV10", "program": "dft", "energy_above_hull_meV_per_atom": 0, "band_gap_eV": 0.29, "magnetic_order": "none"}, "notes_on_the_results": {"notes": ["The gap with spin–orbit coupling is HSE06's, less the 0.03 eV that the coupling takes from the gap in r²SCAN on this structure."], "on_the_method": {"known_error": "In our tests on 27 semiconductors to which it gave under 1 eV, HSE06 missed the measured gap by 0.2 eV on average."}}, "run_times": {"this_property": ["HSE06 single point with band energies (12 atoms, 48 k-points, bands at 7 k-points): 4.8 min on 16 vCPUs (AMD EPYC).", "r²SCAN single point, 2 runs (12 atoms): 8 s (36 k-points) and 22 s (126 k-points) on 4 vCPUs (AMD EPYC).", "r²SCAN single point with band energies, 2 runs (12 atoms, 72 k-points): 10 s (bands at 47 k-points) and 20 s (bands at 157 k-points) on 16 vCPUs (AMD EPYC).", "r²SCAN single point with band energies (12 atoms, 72 k-points, bands at 10 k-points): 15 s on 4 vCPUs (AMD EPYC).", "r²SCAN+SOC single point with band energies (12 atoms, 48 k-points, with a search for the band edges): 8.7 min on 16 vCPUs (AMD EPYC).", "Together these used 3.8 vCPU-hours.", "Of these, the runs added for a study of the band edges with spin–orbit coupling used 2.5 vCPU-hours."]}}